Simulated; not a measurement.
{"formula": "FeCO3", "space_group": "C2/c", "property": "band gap", "method": {"name": "HSE06, without phonons or spin–orbit coupling", "program": "dft", "known_error": "In our tests on 44 magnetic insulators of 3d metals, HSE06 missed the measured gap, mostly an edge of absorption, by 0.7 eV on average, and was usually too wide."}, "notes": ["Whether the gap is direct is judged in the zone of the magnetic cell, which is twice as large as the crystal's primitive cell and folds its bands.", "Excitations within a partly filled d shell can absorb light far below this gap.", "The remaining notes are on the crystal's structure and ground state.", "r²SCAN+U can choose the wrong magnetic order, or give one to a crystal that really has none.", "With a U, an order of the d orbitals can distort a crystal far more than it really does."], "structure": {"cell": {"a": 8.066, "b": 4.749, "c": 5.763, "beta": 117.32}, "sites": [["Fe", "4c", 0.25, 0.25, 0], ["C", "4e", 0, 0.2458, 0.25], ["O", "4e", 0, 0.9754, 0.25], ["O", "8f", 0.1369, 0.3813, 0.2464]], "relaxed_in": "r²SCAN+U (U = 2.5 eV on Fe)", "starting_structure": "a measured one from the Crystallography Open Database"}, "values": {"band_gap_eV": 3.88, "gap_type": "indirect", "least_direct_gap_eV": 3.92, "sizes_of_the_largest_moments_within_atomic_spheres_μB": {"Fe": 3.5}}, "measured": ["Measured on FeCO3 (calcite type, R-3c): ordered moment 5 μB (for Fe, neutron diffraction)."], "ground_state": {"method": "r²SCAN+U", "program": "dft", "energy_above_hull_meV_per_atom": 0, "band_gap_eV": 3.2, "magnetic_order": "antiferromagnetic"}, "notes_on_the_results": {"notes": ["The remaining notes are on the crystal's structure and ground state.", "The crystal's relaxation began in space group R-3c with 10 atoms in the primitive cell, and didn't keep that symmetry."]}, "run_times": {"this_property": ["HSE06 single point with band energies (20 atoms, 24 k-points, bands at 3 k-points, spin-polarised): 4.4 min on 16 vCPUs (AMD EPYC)."]}}